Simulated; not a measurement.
{"conductor": "Al3Hf (D022)", "space_group": "I4/mmm (139)", "shape": "a free-standing wire along [001]", "atoms_in_the_bare_cut's_repeat": "Al6Hf2", "nominal_diameter_nm_at_r²SCAN's_lattice": 0.44, "series": ["The wires of Al3Hf (D022) along [001]"], "about": "The ballistic conductance counts the channels that are open along the current, with the atoms at rest. It's the most that this perfect periodic structure could pass, with ideal contacts, and isn't a resistivity: a real line conducts far less once it's longer than a mean free path, and roughness can scatter its surface's states most.", "method": "Plane-wave PAW DFT in VASP, in r²SCAN, PBEsol and RPBE, at 450 eV, with the datasets Al and Hf_pv, about 11 Å of vacuum and no dipole correction. The structure is r²SCAN's, and in PBEsol and RPBE it's scaled evenly to that method's own bulk volume, without being relaxed again. The self-consistent run, which gives the work function, has a Gaussian smearing of 0.06 eV, and k-points that span 60 Å or more. In its fixed potential we took the bands and their slopes at 38 k-points in r²SCAN, on a mesh that is 6 times as fine near the Fermi level. Our own script then continued each level linearly across its cell of that mesh, found the chemical potential at 300 K, and averaged the number of open channels over the electrons' energies. The bulk's values are calculated likewise, along the same direction. The nominal diameter and cross-section are those of a cylinder that holds the conductor's atoms at the bulk's mean volume for an atom. The excess energy is at 0 K, over as much of the bulk crystal as its atoms make. 1 fΩ m² is 10⁻¹⁵ Ω m², and one quantum is 77.5 µS.", "structure_found_by": "Of the round cuts of about this diameter through the crystal, we took the one that breaks the fewest bonds for its girth and keeps near the formula, by a count of bonds and not by DFT. It keeps r²SCAN's bulk lattice along its axis, in the shortest repeat. PBEsol relaxed all its atoms, both as cut and from a shaken start with no symmetry. The shaken one ended 1.105 eV lower, and r²SCAN then relaxed that. Longer repeats and other packings weren't searched, so it needn't be the lowest form, and a real wire might reconstruct or break up. r²SCAN's relaxation has 0.1 eV of smearing, and k-points that span 80 Å or more. With those it also tried a start with parallel moments and one with mixed signs. The cell is 0.125 eV lower with moments, so it was relaxed again with them, and the other methods start from those. Each method's final run also started from larger moments, whose state is taken, with no further relaxation, if it's over 3 meV lower. r²SCAN was also searched again with its final run's settings, from parallel and mixed moments, and the lowest settled state is taken if it's over 3 meV lower, in that method alone and with no further relaxation. Another magnetic order may be lower still.", "tests": "Our sums gave free electrons' exact conductance within 1% in one, two and three dimensions, but they can miscount at a node or a small gap, usually upwards, unless the mesh there is very fine. Several metals' bulk conductances are within about 1% of those that a second code, our DFT code, gave by another method, and CoSi's and CuAl2's within 3%. A finer mesh moved most tested bulks' by at most about 1%. In six wires, of Cu, Ru, Mo, NiAl, CoSi and NbAs, a cutoff of 600 eV, 5 Å more vacuum or denser k-points in the self-consistent run moved r²SCAN's conductance by at most 1.3%, its excess energy by 0.2% and its work function by 0.09 eV (2%). Two other settings matter more. ", "lab_check": "The conductance hasn't been checked against measurements. The work functions missed our check, on 24 clean faces of ten elements, in films of 1.5 nm or more, against Derry, Kern and Worth's recommended values (as arXiv:1902.07811 quotes them). On average r²SCAN's were 0.28 eV (5.9%) off, PBEsol's 0.20 eV (4.2%) and RPBE's 0.41 eV (8.7%), mostly too low, where our mark was 5%. Their changes between faces were 38 to 43% off, against a mark of 35%, though about 89% had the right sign.", "doubts": ["Some of these results are doubtful; see the notes after them."], "results": {"r²SCAN": {"ballistic_conductance_along": {"[001]": {"in_quanta_of_2e2_over_h": 1.03, "per_area_of_the_cross_section_per_fOhm_m2": 0.52, "the_bulk's_per_fOhm_m2": 0.474, "over_the_bulk's": 1.1, "quanta_with_the_chemical_potential_shifted_by_eV": {"-0.2": 1.68, "-0.1": 1.38, "+0.1": 1.0, "+0.2": 0.988}, "percent_in_the_up_spin": 49, "conductivity_over_the_bulk's_if_all_states_had_one_lifetime": 0.898}}, "density_of_states_at_the_chemical_potential_per_eV_and_atom_of_the_conductor": 0.295, "the_bulk's_density_of_states": 0.289, "work_function_eV": 4.22, "excess_energy_eV_per_atom": 1.902, "excess_energy_per_nominal_surface_J_m2": 1.98, "moments_in_the_atoms'_spheres_muB": {"least": 0.0, "most": 0.14, "sum": 0.4}}, "PBEsol": {"lengths_scaled_by": 0.999, "ballistic_conductance_along": {"[001]": {"in_quanta_of_2e2_over_h": 1.15, "per_area_of_the_cross_section_per_fOhm_m2": 0.581, "the_bulk's_per_fOhm_m2": 0.474, "over_the_bulk's": 1.23, "quanta_with_the_chemical_potential_shifted_by_eV": {"-0.2": 2.25, "-0.1": 1.78, "+0.1": 1.03, "+0.2": 1.34}, "percent_in_the_up_spin": 45, "conductivity_over_the_bulk's_if_all_states_had_one_lifetime": 0.85}}, "density_of_states_at_the_chemical_potential_per_eV_and_atom_of_the_conductor": 0.482, "the_bulk's_density_of_states": 0.31, "work_function_eV": 4.15, "excess_energy_eV_per_atom": 1.963, "excess_energy_per_nominal_surface_J_m2": 2.05, "moments_in_the_atoms'_spheres_muB": {"least": 0.0, "most": 0.14, "sum": 0.38}}, "RPBE": {"lengths_scaled_by": 1.0134, "ballistic_conductance_along": {"[001]": {"in_quanta_of_2e2_over_h": 1.03, "per_area_of_the_cross_section_per_fOhm_m2": 0.505, "the_bulk's_per_fOhm_m2": 0.463, "over_the_bulk's": 1.09, "quanta_with_the_chemical_potential_shifted_by_eV": {"-0.2": 2.07, "-0.1": 1.41, "+0.1": 1.01, "+0.2": 1.21}, "percent_in_the_up_spin": 49, "conductivity_over_the_bulk's_if_all_states_had_one_lifetime": 0.857}}, "density_of_states_at_the_chemical_potential_per_eV_and_atom_of_the_conductor": 0.334, "the_bulk's_density_of_states": 0.316, "work_function_eV": 4.04, "excess_energy_eV_per_atom": 1.658, "excess_energy_per_nominal_surface_J_m2": 1.68, "moments_in_the_atoms'_spheres_muB": {"least": 0.0, "most": 0.14, "sum": 0.38}}, "PBEsol+SOC": {"no_result": "It's magnetic in PBEsol, and we added spin–orbit coupling only where there are no moments."}}, "agreement_on_the_conductance_per_area": {"[001]": {"range_across_methods_as_percent_of_their_mean": 14, "it_is": "above the bulk's in every method"}}, "inside_the_wire": {"about": "In r²SCAN. The shares of the conductance along [001] weigh each state by its projections on the atoms' spheres, which favour d orbitals.", "a_bond_joins_atoms_of_the_ideal_cut_within_A": 3.33, "percent_of_the_bulk's_bonds_lost": 58, "mean_change_in_a_bond's_length_percent": 2.7, "widest_distance_across_between_nuclei_A": 3.3, "percent_of_atoms_that_lost_a_bond": 100, "percent_of_the_conductance_on_those": 100}, "structure_in_r²SCAN": {"repeat_A": [[8.849, 0.0, 0.0]], "currents'_directions": {"[001]": [1.0, 0.0, 0.0]}, "atoms_A": [["Hf", 0.317, 4.449, 5.442], ["Al", 3.365, 4.89, 5.215], ["Al", 7.238, 2.457, 6.457], ["Al", 2.222, 2.705, 4.463], ["Al", 2.225, 4.219, 7.427], ["Al", 6.059, 4.467, 5.432], ["Hf", 4.13, 2.475, 6.448], ["Al", 1.082, 2.034, 6.675]], "their_moments_muB": [0.15, 0.0, 0.06, 0.0, 0.0, 0.06, 0.15, 0.0]}, "notes_on_the_results": {"doubts": ["An atom moved by 1.6 Å from the ideal cut, so this has partly rebuilt itself, and may no longer have the named faces or the crystal's packing.", "It has moments in r²SCAN, unlike the bulk in these runs. r²SCAN tends to overestimate a metal's moments, so they may be too large or spurious.", "In PBEsol the conductance changes by over half within 0.1 eV of the chemical potential, so a small error in the levels would move it much."]}, "run_times": ["r²SCAN relaxation of a bulk crystal, in VASP, 2 runs (4 atoms): 52 to 136 s each on 16 vCPUs (AMD EPYC).", "r²SCAN bands of a bulk crystal, in VASP (4 atoms): 878 s on 32 vCPUs (AMD EPYC).", "PBEsol relaxation of a bulk crystal, in VASP, 2 runs (4 atoms): 27 to 42 s each on 16 vCPUs (AMD EPYC, Intel Xeon).", "PBEsol bands of a bulk crystal, in VASP (4 atoms): 510 s on 32 vCPUs (AMD EPYC).", "RPBE relaxation of a bulk crystal, in VASP, 2 runs (4 atoms): 23 to 39 s each on 16 vCPUs (AMD EPYC, Intel Xeon).", "RPBE bands of a bulk crystal, in VASP (4 atoms): 536 s on 32 vCPUs (AMD EPYC).", "PBEsol bands with spin–orbit coupling of a bulk crystal, in VASP (4 atoms): 1,892 s on 32 vCPUs (AMD EPYC).", "PBEsol relaxation of a wire, in VASP, which ended unfinished (8 atoms): 402 s on 16 vCPUs (AMD EPYC).", "PBEsol relaxation of a wire, in VASP, 2 runs (8 atoms): 40 to 119 s each on 16 vCPUs (AMD EPYC).", "r²SCAN relaxation of a wire, in VASP, 2 runs (8 atoms): 173 to 439 s each on 16 vCPUs (AMD EPYC, Intel Xeon).", "r²SCAN single point of a wire, in VASP, 5 runs (8 atoms): 177 to 340 s each on 16 vCPUs (AMD EPYC).", "r²SCAN bands of a wire, in VASP (8 atoms): 901 s on 16 vCPUs (AMD EPYC).", "r²SCAN single point of a bulk crystal, in VASP (4 atoms): 68 s on 16 vCPUs (AMD EPYC).", "PBEsol bands of a wire, in VASP (8 atoms): 348 s on 16 vCPUs (AMD EPYC).", "PBEsol single point of a wire, in VASP (8 atoms): 227 s on 16 vCPUs (AMD EPYC).", "PBEsol single point of a bulk crystal, in VASP (4 atoms): 41 s on 16 vCPUs (AMD EPYC).", "RPBE bands of a wire, in VASP (8 atoms): 220 s on 32 vCPUs (Intel Xeon).", "RPBE single point of a wire, in VASP (8 atoms): 25 s on 32 vCPUs (AMD EPYC).", "RPBE single point of a bulk crystal, in VASP (4 atoms): 94 s on 16 vCPUs (AMD EPYC)."]}